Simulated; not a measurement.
{"formula": "Nb2O5", "space_group": "I4/mmm", "property": "surface energy and band edges", "of": {"face": "(1 1 0)", "termination": "4 O, with 3 O at 0.30 Å beneath it as cut"}, "method": {"name": "r²SCAN on a slab, with HSE06 for the band edges that are marked so", "program": "dft", "known_error": "In our tests on ten faces, ionisation energies were on average 0.4 eV off in HSE06 and 0.8 in r²SCAN, and up to 1.1 and 1.7 too low (MgO), and seven faces' affinities 0.3 and 0.4 eV off on average, and up to 0.9 and 1.2; the surface energy is untested."}, "notes": ["The cut breaks 14.5 Nb–O (2.33 to 2.45 Å) bonds per nm², for the two new faces together.", "The slab is bare and stoichiometric. A learned potential (PET-OMat) chose its cut and starting positions, from which r²SCAN relaxed it, with its middle held. A reconstruction may have been missed.", "The remaining notes are on the crystal's structure and ground state.", "A real form can lie above another if it is made at high pressure or temperature. DFT can also misrank two forms, as r²SCAN puts rutile above anatase, and hcp Co above bcc.", "The gap in r²SCAN is typically 20 to 30% too narrow, by our tests."], "caution": "The crystal's structure or ground state is in some doubt; see the notes after the results.", "structure": {"cell": {"a": 20.461, "c": 3.801}, "sites": [["Nb", "8i", 0.1313, 0, 0], ["Nb", "8i", 0.4003, 0, 0], ["Nb", "16l", 0.1351, 0.2661, 0], ["O", "8h", 0.0697, 0.0697, 0], ["O", "8h", 0.2062, 0.2062, 0], ["O", "8j", 0.0665, 0.5, 0], ["O", "8j", 0.3553, 0.5, 0], ["O", "16l", 0.0693, 0.2098, 0], ["O", "16l", 0.0686, 0.3474, 0], ["O", "16l", 0.2104, 0.3514, 0]], "relaxed_in": "r²SCAN", "starting_structure": "a calculated one from the Materials Project", "slab": {"atoms": 112, "thickness_A": 28.9, "surface_cell": {"a": 3.8, "b": 14.59, "gamma": 82.5}}}, "values": {"surface_energy_J_per_m2": 0.51, "ionisation_energy_eV": 6.45, "electron_affinity_eV": 4.47, "ionisation_energy_hse06_eV": 7.06, "electron_affinity_hse06_eV": 4.2, "gap_at_face_eV": 1.99, "tensile_surface_stress_averaged_over_directions_N_per_m": 3.5, "outer_atoms_move_out_from_slab_middle_A": {"O": -0.04}}, "measured": ["Measured on Nb2O5 (phase not stated): electron affinity 4.25 eV (from conduction band minimum versus vacuum).", "Measured on Nb2O5 (phase not stated): electron affinity 4.25 eV.", "Measured on Nb2O5 (phase not stated): ionisation energy 7.79 eV."], "ground_state": {"method": "r²SCAN", "program": "dft", "energy_above_hull_meV_per_atom": 16, "magnetic_order": "none"}, "notes_on_the_results": {"notes": ["The remaining notes are on the crystal's structure and ground state.", "The crystal lies 16 meV per atom above another structure of this formula, a measured one (COD 1528678) in space group C2/c."]}, "run_times": {"this_property": ["The learned potential PET-OMat, first guess at the structure, which DFT may not use (56 atoms): 11 s on 4 vCPUs (AMD EPYC).", "The learned potential PET-OMat, screening and relaxations of candidate slabs, 2 runs: 7.3 min (at most 128 atoms, 3 faces) and 13 min (at most 200 atoms, 1 face) on 16 vCPUs (Intel Xeon).", "r²SCAN relaxation in a fixed cell, 2 runs (10 k-points, cell with vacuum, 4 steps): 1.7 min (56 atoms) and 10 min (112 atoms) on 16 vCPUs.", "r²SCAN single point, 3 runs: from 28 s (56 atoms, 24 k-points) to 3.0 min (112 atoms, 12 k-points, cell with vacuum) on 16 vCPUs, summing to 4.3 min.", "r²SCAN single point (56 atoms, 4 k-points, cell with vacuum): 51 s on 4 vCPUs (Intel Xeon).", "r²SCAN single point with band energies, 2 runs: 35 s (56 atoms, 24 k-points, bands at 1 k-point) and 6.8 min (112 atoms, 12 k-points, bands at 26 k-points, cell with vacuum) on 16 vCPUs.", "HSE06 single point with band energies (56 atoms, 10 k-points, bands at 1 k-point): 3.4 min on 32 vCPUs (Intel Xeon).", "HSE06 single point (56 atoms, 4 k-points, cell with vacuum): 9.7 min on 16 vCPUs (AMD EPYC).", "Together these used 16 vCPU-hours."]}}